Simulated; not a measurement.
{"formula": "Ba4TiP4", "space_group": "P-43n", "property": "Bader charges", "method": {"name": "r²SCAN+rVV10, with Bader's analysis of the density", "program": "our DFT code", "known_error": "In our tests on over 100 crystals, our DFT code's and VASP's mean charges of an element differed by 0.01 e in the median, and by about 0.3 e at most, in perchlorates, where our DFT code's match a calculation with all the electrons."}, "notes": ["A Bader charge is not an oxidation state: in a salt it's usually smaller, and in an alloy it also counts how the atoms share the space.", "Our own script averages the atoms' charges, and gives any maximum of the density on a bond between two like atoms of a non-metal or metalloid to those atoms.", "The remaining notes are on the crystal's structure and ground state.", "The gap in r²SCAN+rVV10 is typically 20 to 30% too narrow, by our tests."], "values": {"mean_charges_e": {"Ba": 1.34, "Ti": 1.49, "P": -1.72}, "mean_basin_volumes_Å3": {"Ba": 29.5, "Ti": 10.8, "P": 39.2}}, "structure": {"cell": {"a": 13.169}, "sites": [["Ba", "8e", 0.1493, 0.1493, 0.1493], ["Ba", "24i", 0.0911, 0.3508, 0.8634], ["Ti", "2a", 0, 0, 0], ["Ti", "6c", 0.25, 0.5, 0], ["P", "8e", 0.3952, 0.3952, 0.3952], ["P", "24i", 0.1039, 0.3501, 0.6109]], "relaxed_in": "r²SCAN+rVV10", "starting_structure": "a measured one from the Crystallography Open Database"}, "ground_state": {"method": "r²SCAN+rVV10", "program": "our DFT code", "energy_above_hull_meV_per_atom": 0, "magnetic_order": "none"}, "run_times": {"this_property": ["Our DFT code, r²SCAN+rVV10 single point with Bader charges (72 atoms, 3×3×3 k-mesh): 2.0 min on 16 vCPUs (AMD EPYC)."]}}